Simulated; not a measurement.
{"formula": "Sr2AuSi", "space_group": "Amm2", "property": "relaxed structure and formation energy", "method": {"name": "r²SCAN", "program": "our DFT code", "known_error": "On alloys and other crystals with few anions or none in our tests, it missed measured formation enthalpies by 0.05 eV per atom and volumes by 1.5% on average. Its competing phases and elements may have used any of our builds. Put on one zero, their energies agreed within 0.13 meV per atom in nine of ten, but about one magnetic run in fifty ended in another state."}, "notes": ["A learned potential took the relaxation's first steps, and DFT finished it. No distortion of lower symmetry was looked for, except any that an order of spins or orbitals brings, so the crystal may be unstable against one.", "The values with spin–orbit coupling rest on a further run, with no atom moved. All the others leave it out. In our tests on six compounds, our DFT code and VASP differed by 0.01 eV per atom on average in the coupling's effect on the formation energy.", "The hull is built from a list of measured and predicted phases of these elements, in the same method. Most of those were relaxed by a learned potential and then loosely by DFT, which in a few left the potential's cell as it was.", "In our tests the cohesive energies of 22 transition metals missed by 0.4 eV per atom on average, and a compound carries its elements' errors in proportion.", "The states at the Fermi level are averaged over about 0.1 eV.", "A label such as Sr1 counts that element's sites, in the structure's order.", "The formation energy is relative to fcc Sr (ferromagnetic in r²SCAN, unlike the real metal; the moments lower that metal by about 8 meV per Sr atom), fcc Au and diamond Si.", "Our list of phases has no other structure of this formula, so none was compared."], "values": {"formation_energy_eV_per_atom": -0.612, "energy_above_hull_meV_per_atom": 73, "cohesive_energy_eV_per_atom": 3.53, "band_gap_eV": 0.0, "states_at_fermi_level_per_eV_per_atom": 0.5, "unenhanced_sommerfeld_coefficient_mJ_per_K2_per_mol_of_atoms": 1.17, "density_g_per_cm3": 5.68, "volume_Å3_per_atom": 29.24, "magnetic_order": "none", "formation_energy_with_spin_orbit_eV_per_atom": -0.627, "band_gap_with_spin_orbit_eV": 0.0, "states_at_fermi_level_with_spin_orbit_per_eV_per_atom": 0.48, "dimensions_of_bonding": 3, "is_polar": true, "nearest_neighbours_Å": {"Au–Si": 2.51, "Sr–Si": 3.18, "Sr–Au": 3.19}, "neighbours": {"Sr1": "3 Au (2 at 3.19 and 1 at 3.25 Å), 4 Si at 3.46 Å and 6 Sr (2 at 3.84 and 4 at 4.00 Å)", "Sr2": "3 Si (2 at 3.18 and 1 at 3.27 Å), 4 Au at 3.46 Å and 6 Sr (2 at 3.84 and 4 at 4.00 Å)", "Au": "2 Si at 2.51 Å (129° apart) and 7 Sr (2 at 3.19, 1 at 3.25 and 4 at 3.46 Å)", "Si": "2 Au at 2.51 Å (129° apart) and 7 Sr (2 at 3.18, 1 at 3.27 and 4 at 3.46 Å)"}, "lowest_mixture_of_other_formulas": [{"formula": "SrAu", "space_group": "P2_1/m", "share_of_atoms": 0.5, "formation_energy_eV_per_atom": -0.822, "structure_is_from": "the Materials Project"}, {"formula": "SrSi", "space_group": "Cmcm", "share_of_atoms": 0.5, "formation_energy_eV_per_atom": -0.547, "structure_is_from": "the Materials Project"}], "energy_above_that_mixture_meV_per_atom": 73}, "structure": {"cell": {"a": 4.539, "b": 4.819, "c": 10.696}, "sites": [["Sr", "2a", 0, 0, 0], ["Sr", "2b", 0.5, 0, 0.2893], ["Au", "2a", 0, 0, 0.6961], ["Si", "2b", 0.5, 0, 0.595]], "relaxed_in": "r²SCAN", "before_relaxation": {"source": "a calculated one from the Alexandria database", "space_group": "Amm2", "cell": {"a": 4.554, "b": 4.804, "c": 10.819}, "sites": [["Sr", "2a", 0, 0, 0], ["Sr", "2b", 0.5, 0, 0.2882], ["Au", "2a", 0, 0, 0.6976], ["Si", "2b", 0.5, 0, 0.5921]]}}, "notes_on_the_results": {"notes": ["No lower state came from starting with parallel or opposed spins. The first, coarse run had moments, which died in the relaxation."]}, "run_times": {"relaxation_and_ground_state": ["The learned potential PET-MAD, first guess at the structure, which DFT may not use (4 atoms): 8 s on 4 vCPUs (AMD EPYC).", "Our DFT code, r²SCAN single point, 8 runs: from 9 s (4 atoms, 72 k-points, spin-polarised) to 40 s (8 atoms, 128 k-points, spin-polarised, light settings) on 4 vCPUs (Intel Xeon), summing to 2.9 min.", "Our DFT code, r²SCAN single point (8 atoms, 128 k-points, spin-polarised, light settings): 14 s on 16 vCPUs (Intel Xeon).", "Our DFT code, r²SCAN relaxation, 3 runs (4 atoms): from 15 s to 48 s (both of those: 336 k-points, spin-polarised, 6 steps) on 16 vCPUs (Intel Xeon), summing to 83 s.", "Our DFT code, r²SCAN single point with band energies (4 atoms, 420 k-points, bands at 304 k-points): 16 s on 4 vCPUs (Intel Xeon).", "Our DFT code, r²SCAN single point with density of states (4 atoms, 1,296 k-points): 35 s on 4 vCPUs (Intel Xeon).", "Our DFT code, r²SCAN+SOC single point with density of states (4 atoms, 1,296 k-points): 28 s on 16 vCPUs (Intel Xeon).", "Together these used 49 vCPU-minutes."]}}